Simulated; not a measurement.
{"formula": "MgCdSnO4", "space_group": "Imma", "property": "Mössbauer parameters", "of": {"nucleus": "119Sn"}, "method": {"name": "r²SCAN", "program": "dft", "known_error": "In our tests its isomer shifts missed 27 measured ones by 0.12 mm/s on average, and its splittings were typically a quarter off, and too large for tin(II)."}, "notes": ["The parameters are for atoms at rest. Velocities are for the γ ray of 23.87 keV. The splitting has the sign of eQVzz, for the excited level's tabulated quadrupole moment Q of −132 mb (Stone, IAEA, INDC(NDS)-0833, 2021).", "The isomer shift is against CaSnO₃ or SnO₂, from the density at the nucleus by a straight line that is fitted to the measured shifts of 27 sites. How well it ranks similar crystals hasn't been tested.", "Spin–orbit coupling is left out, which can move the gradients at and beside Sn. In our tests it moved some heavy elements' by next to nothing, and Bi's in Bi₂Se₃ by over half.", "The remaining notes are on the crystal's structure and ground state.", "The gap of an oxide of Zn, Cd, In or tetravalent Sn in r²SCAN is often half the real one."], "structure": {"cell": {"a": 6.232, "b": 6.388, "c": 8.918}, "sites": [["Mg", "4c", 0.25, 0.25, 0.25], ["Cd", "4e", 0, 0.25, 0.6409], ["Sn", "4a", 0, 0, 0], ["O", "8h", 0, 0.0324, 0.227], ["O", "8i", 0.2204, 0.25, 0.0088]], "relaxed_in": "r²SCAN", "starting_structure": "a guess, made by putting other elements into another crystal's structure, and relaxing or resizing it with learned potentials"}, "values": {"sites": {"Sn": {"isomer_shift_mm_per_s": 0.25, "quadrupole_splitting_mm_per_s": 1.04, "Vzz_1e21_V_per_m2": -11.6, "asymmetry": 0.69, "Vzz_axis": "towards a neighbouring O"}}}, "ground_state": {"method": "r²SCAN", "program": "dft", "energy_above_hull_meV_per_atom": 0, "magnetic_order": "none"}, "notes_on_the_results": {"notes": ["By Löwdin's projections, Sn's valence shell holds 0.86 s and 1.54 p electrons, of which the p orbital along the axis of Vzz holds 0.53 electrons, and the two across it 0.51 each on average. These counts move charge from anions to cations, so they compare only between sites with like neighbours, and to about 0.03 electron. In our tests an imbalance of under 0.2 electron followed the gradient poorly. In a few test crystals an s electron was worth about +3.6 mm/s of shift, and a p electron −0.4."]}, "run_times": {"this_property": ["r²SCAN single point with electric field gradients (14 atoms, 6×6×6 k-mesh): 23 s on 4 vCPUs (Intel Xeon).", "r²SCAN single point (14 atoms, 6×6×6 k-mesh): 42 s on 4 vCPUs (Intel Xeon).", "Together these used 4.3 vCPU-minutes."]}}